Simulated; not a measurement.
{"formula": "Sr2ZnBiSb", "space_group": "Cmc2_1", "property": "band gap", "method": {"name": "HSE06, without phonons or spin–orbit coupling, but for the values that name the coupling", "program": "dft", "known_error": "In our tests on 56 compounds of Tl, Pb or Bi, HSE06 without spin–orbit coupling missed the measured gap by 0.5 eV on average, and was usually too wide."}, "notes": ["The change that spin–orbit coupling makes to the gap is from HSE06 made self-consistent with it.", "The gap with the coupling is the one to compare with measurement.", "In our tests on 16 gaps under 4 eV, HSE06 with the coupling was 0.2 eV narrower than measured on average, and it can be 1 eV narrower in an ionic crystal.", "The remaining notes are on the crystal's structure and ground state.", "The ground state's two gaps alone don't show whether spin–orbit coupling has inverted the bands."], "caution": "Some of these results are doubtful; see the notes after them.", "structure": {"cell": {"a": 4.679, "b": 17.46, "c": 7.987}, "sites": [["Sr", "4a", 0, 0.0253, 0], ["Sr", "4a", 0, 0.2111, 0.3285], ["Zn", "4a", 0, 0.4117, 0.1529], ["Bi", "4a", 0, 0.4302, 0.7851], ["Sb", "4a", 0, 0.1632, 0.7295]], "relaxed_in": "r²SCAN+rVV10", "starting_structure": "a calculated one from the Open Quantum Materials Database"}, "values": {"band_gap_eV": 0.8, "gap_type": "direct", "valence_top_at": "Γ", "conduction_bottom_at": "Γ", "least_direct_gap_eV": 0.8, "band_gap_with_spin_orbit_eV": 0.42, "gap_type_with_spin_orbit": "indirect, but nearly direct", "least_direct_gap_with_spin_orbit_eV": 0.44}, "ground_state": {"method": "r²SCAN+rVV10", "program": "dft", "energy_above_hull_meV_per_atom": 24, "band_gap_eV": 0.57, "band_gap_with_spin_orbit_eV": 0.27, "magnetic_order": "none"}, "notes_on_the_results": {"notes": ["In so narrow a gap the coupling may have inverted the bands, which this calculation doesn't check."]}, "run_times": {"this_property": ["HSE06 single point with band energies, 2 runs (10 atoms): 41 s (45 k-points, bands at 5 k-points) and 43 s (48 k-points, bands at 3 k-points) on 16 vCPUs (AMD EPYC).", "HSE06+SOC single point with band energies, 3 runs (10 atoms, 45 k-points): from 4.5 min (bands at 9 k-points) to 5.4 min (bands at 2 k-points) on 32 vCPUs (AMD EPYC), summing to 15 min.", "Together these used 8.1 vCPU-hours."]}}